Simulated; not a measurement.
{"formula": "NiPdF5", "space_group": "P-1", "property": "relaxed structure and formation energy", "method": {"name": "r²SCAN+U (U = 2.4 eV on Ni)", "program": "dft", "known_error": "On oxides and halides with a U in our tests, it missed measured formation enthalpies by 0.03 eV per atom and volumes by 1% on average. Its competing phases and elements may have used any of our builds. Put on one zero, their energies agreed within 0.13 meV per atom in nine of ten, but about one magnetic run in fifty ended in another state."}, "notes": ["A learned potential took the relaxation's first steps, and DFT finished it. No distortion of lower symmetry was looked for, except any that an order of spins or orbitals brings, so the crystal may be unstable against one.", "The hull is built from a list of measured and predicted phases of these elements, in the same method. Most of those were relaxed by a learned potential and then loosely by DFT, which in a few left the potential's cell as it was.", "The energies of the metals with a U, and of O₂, F₂ and Cl₂, each have a shift that is fitted to measured formation enthalpies.", "In our tests on fluorides of Cr and Co, the method favoured the metal's higher valence by about 0.2 eV per metal atom, which bears on the energy above the hull.", "A label such as Pd1 counts that element's sites, in the structure's order.", "The formation energy is relative to Ni's fitted energy, fcc Pd (ferromagnetic in r²SCAN, unlike the real metal; the moments lower that metal by about 10 meV per Pd atom) and F₂'s fitted energy.", "Our list of phases has no other structure of this formula, so none was compared.", "Its gap is called direct or indirect in the zone of the magnetic cell, which is twice as large as the crystal's primitive cell and folds its bands.", "r²SCAN+U can choose the wrong magnetic order, or give one to a crystal that really has none."], "caution": "Some of these results are doubtful; see the notes after them.", "structure": {"cell": {"a": 5.02, "b": 5.338, "c": 7.66, "alpha": 71.6, "beta": 74.59, "gamma": 80.77}, "sites": [["Ni", "2i", 0.0338, 0.3891, 0.2163], ["Pd", "1a", 0, 0, 0], ["Pd", "1h", 0.5, 0.5, 0.5], ["F", "2i", 0.2008, 0.6563, 0.9612], ["F", "2i", 0.203, 0.2807, 0.7451], ["F", "2i", 0.2166, 0.7847, 0.5456], ["F", "2i", 0.2326, 0.0711, 0.1412], ["F", "2i", 0.3289, 0.4369, 0.3189]], "relaxed_in": "r²SCAN+U (U = 2.4 eV on Ni)", "before_relaxation": {"source": "a calculated one from the Alexandria database", "space_group": "C2/c", "cell": {"a": 7.987, "b": 6.796, "c": 7.975, "beta": 112.79}, "sites": [["Ni", "4e", 0, 0.0823, 0.25], ["Pd", "4c", 0.25, 0.25, 0], ["F", "4e", 0, 0.7758, 0.25], ["F", "8f", 0.1107, 0.2905, 0.155], ["F", "8f", 0.1974, 0.0366, 0.4918]]}}, "values": {"formation_energy_eV_per_atom": -1.763, "energy_above_hull_meV_per_atom": 82, "band_gap_eV": 1.12, "gap_is_direct": false, "least_direct_gap_eV": 1.26, "density_g_per_cm3": 4.62, "volume_Å3_per_atom": 13.37, "magnetic_order": "antiferromagnetic", "kind_of_order_is_decided_in_this_method": true, "net_moment_μB_per_formula_unit": 0.0, "dimensions_of_bonding": 3, "is_polar": false, "nearest_neighbours_Å": {"Ni–F": 1.94, "Pd–F": 1.94}, "neighbours": {"Ni": "6 F at 1.94 to 2.11 Å [NiF₆ octahedron, angles 78 to 100°]", "Pd1 and Pd2": "6 F at 1.94 to 2.19 Å", "F1": "1 Pd at 2.02 Å and 2 Ni at 2.08 and 2.11 Å", "F2": "1 Ni at 2.02 Å and 2 Pd at 2.16 and 2.19 Å", "F3, F4 and F5": "1 Pd at 1.94 to 1.96 Å and 1 Ni at 1.94 to 1.99 Å (Pd–F–Ni 103 to 158°)"}, "shortest_distances_of_other_pairs_Å": {"Ni–Pd": 3.08, "Ni–Ni": 3.24}, "lowest_mixture_of_other_formulas": [{"formula": "PdF3", "space_group": "R-3", "share_of_atoms": 0.571, "formation_energy_eV_per_atom": -1.499, "structure_is_from": "our own calculations"}, {"formula": "NiF2", "space_group": "P4_2/mnm", "share_of_atoms": 0.429, "formation_energy_eV_per_atom": -2.309, "structure_is_from": "the Materials Project"}], "energy_above_that_mixture_meV_per_atom": 82}, "notes_on_the_results": {"notes": ["The crystal's relaxation moved far from the starting structure.", "The crystal's relaxation began in space group C2/c with 14 atoms in the primitive cell, and didn't keep that symmetry.", "Through its 6 F, Ni shares edges with 1 Ni and 3 Pd, and a corner with 1 Pd. Through its 6 F, Pd1 shares edges with 4 Ni, and corners with 2 Pd (Pd–F–Pd 166°). Through its 6 F, Pd2 shares edges with 2 Ni, and corners with 2 Ni and 2 Pd (Pd–F–Pd 166°).", "Occupations of the d shells' natural orbitals, out of 1 for each spin, with U = 2.4 eV on Ni: Ni, majority 1.00 × 4, 0.99 and minority 1.00 × 3, 0.10 × 2.", "The crystal has moments on Pd, which has no U, and in our tests on such compounds the gap in r²SCAN+U was typically a third of HSE06's."]}, "run_times": {"relaxation_and_ground_state": ["The learned potential PET-OMat, first guess at the structure, which DFT may not use (14 atoms): 11 s on 4 vCPUs (AMD EPYC).", "r²SCAN+U single point, 3 runs (14 atoms): from 15 s to 17 s (both of those: 48 k-points, spin-polarised) on 4 vCPUs (AMD EPYC), summing to 47 s.", "r²SCAN+U single point, 22 runs (spin-polarised): from 10 s (14 atoms, 144 k-points, light settings) to 65 s (28 atoms, 128 k-points) on 16 vCPUs, summing to 8.3 min.", "r²SCAN+U search for the lowest filling of the orbitals (14 atoms, 16 k-points, spin-polarised, light settings): 69 s on 4 vCPUs (AMD EPYC).", "r²SCAN+U relaxation, 4 runs (spin-polarised): from 31 s (14 atoms, 63 k-points, 6 steps) to 1.9 min (28 atoms, 36 k-points, 11 steps) on 16 vCPUs (AMD EPYC), summing to 3.4 min.", "r²SCAN+U single point, 2 runs (28 atoms, 96 k-points, spin-polarised, light settings): 50 to 57 s each on 16 vCPUs (AMD EPYC).", "r²SCAN+U relaxation, 3 runs (spin-polarised): from 22 s (14 atoms, 60 k-points, 3 steps) to 29 s (28 atoms, 36 k-points, 2 steps) on 16 vCPUs (Intel Xeon), summing to 75 s.", "r²SCAN+U single point, 22 runs (spin-polarised): from 13 s (28 atoms, 24 k-points, light settings) to 4.0 min (28 atoms, 140 k-points) on 16 vCPUs (Intel Xeon), summing to 16 min.", "r²SCAN+U single point with band energies, 3 runs (28 atoms, 140 k-points, spin-polarised): from 72 s (bands at 60 k-points) to 3.8 min (bands at 81 k-points) on 16 vCPUs (Intel Xeon), summing to 7.7 min.", "Together these used 10 vCPU-hours."]}}